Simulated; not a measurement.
{"material": "amorphous Lu₂O₃ on GaAs", "family": "amorphous insulators on silicon, germanium and other cubic channels", "design": {"channel": "GaAs", "host": "Lu", "guest": null, "share": 0.5, "nitrogen": 0}, "what": "one periodic stack of amorphous Lu₂O₃ and GaAs(001), with two interfaces", "formula": "Ga48Lu50As40O87", "method": "A stack is periodic, with two abrupt interfaces on GaAs(001), and has no native oxide, interlayer, hydrogen or fixed charge. Both of the channel's faces end in Ga. The insulator has just enough extra anions to take the electrons of the faces' cut bonds. The insulator was melted and quenched between the faces by the learned potential PET-MAD, with every mass set to 25 u, under restraints that keep the channel whole, its back bonds free of anions, the anions apart and the film unpolarised. Then r²SCAN relaxed it for up to about eight steps at one k-point, with the channel's inner planes held, and lined up the two sides by the potentials at their atoms. The insulator's edges are medians over 6 cells of the glass alone, which PET-MAD quenched and r²SCAN relaxed. They are from PBE0 with 1/ε∞ of exact exchange, in one snapshot of PET-MAD's zero-point and 300 K vibrations. The channel's edges are HSE06's at r²SCAN's lattice, with the valence edge raised as spin–orbit coupling raises r²SCAN's. The code is our DFT code, but for the channel's lattice and spin–orbit shift and the glass's ε∞, which are VASP's.", "check_against_measurements": {"summary": "This method failed its check, against internal photoemission from one group on 12 channels and photoemission from seven groups on silicon. Between channels, a change in the insulator's conduction edge over the channel's valence edge was 0.68 eV off (root mean square), where 0.5 was allowed and predicting no change gives 0.70. A change of insulator was 0.69 eV off for electrons, against 0.64, and 0.87 for holes, against 0.92. Without silica, both were about twice as far off as predicting no change. Against internal photoemission, the conduction edges of insulators other than silica lay 0.5 eV too low on silicon, on average, and 0.5 eV too high on germanium. Barriers for holes were 0.7 eV too high on average, and Al₂O₃'s and HfO₂'s on silicon 0.9 to 2.3 eV too high. Nine of the alloy channels weren't compared, SiGe among them. The channel's gap, which the barrier for electrons subtracts, is unchecked, as are the density, the permittivity and the bonds.", "properties": {}}, "caveats": ["The potential feels no long-range field, and it sets where the ions near the interface end up, and so the interface's dipole. Melting eight pairs again in r²SCAN moved their mean barriers by up to 0.7 eV, and the standard errors leave that out.", "A stack has a gap if r²SCAN gives it over 0.3 eV at its one k-point. The others are averaged in, and the mean is unsound if they are the majority.", "By our own rule, a cell is partly crystallised if its cations' strongest Bragg peak is over half a perfect crystal's. Glassy ones have 0.15 to 0.4 of it, and some lie between.", "The hybrid's gaps of these glasses can miss those of real films by about 2 eV either way. Silica's is 9.9 eV against a measured 8.9 (Afanas'ev and Stesmans, 2000)."], "this_stack": {"electron_barrier_ev": 1.654, "hole_barrier_ev": 2.609, "r2scan_gap_at_one_k_point_ev": 1.859}, "mean_of_all_stacks": {"electron_barrier_ev": 1.903, "hole_barrier_ev": 2.36, "percent_with_a_gap": 100.0}, "partly_crystallised": false, "strongest_bragg_peak_of_the_cations": 0.284, "mean_atom_of_the_channel_faces": {"bonds_to_insulator_anions": 2.125, "bonds_to_insulator_cations": 0.0, "bonds_along_the_face": 0.0, "share_with_under_four_bonds": 0.0}, "largest_force_left_ev_angstrom": 0.062, "quench_ps": 14.1, "structure_from_learned_potential": {"lattice_angstrom": [[11.336, 0.0, 0.0], [0.0, 11.336, 0.0], [0.0, 0.0, 31.087]], "sites_fractional": [["Ga", 0.9581, 0.0054, 0.4635], ["Ga", 0.2672, 0.268, 0.4592], ["Ga", 0.9774, 0.4586, 0.4577], ["Ga", 0.2807, 0.7976, 0.4491], ["Ga", 0.4879, 0.0009, 0.4571], ["Ga", 0.7474, 0.2534, 0.4501], ["Ga", 0.4658, 0.4936, 0.4545], ["Ga", 0.7792, 0.7658, 0.4571], ["As", 0.1248, 0.3674, 0.4113], ["As", 0.3718, 0.1281, 0.4109], ["As", 0.1132, 0.8921, 0.416], ["As", 0.3626, 0.6302, 0.4091], ["As", 0.6134, 0.3808, 0.4102], ["As", 0.8683, 0.1236, 0.407], ["As", 0.6292, 0.8769, 0.4147], ["As", 0.8857, 0.6217, 0.4129], ["Ga", 0.0006, 0.247, 0.3638], ["Ga", 0.2467, 0.0014, 0.3655], ["Ga", 0.0048, 0.7521, 0.3666], ["Ga", 0.2432, 0.4982, 0.3642], ["Ga", 0.4977, 0.2494, 0.3643], ["Ga", 0.7451, 0.9959, 0.3639], ["Ga", 0.5033, 0.7517, 0.366], ["Ga", 0.7511, 0.502, 0.3659], ["As", 0.125, 0.125, 0.3191], ["As", 0.375, 0.375, 0.3191], ["As", 0.125, 0.625, 0.3191], ["As", 0.375, 0.875, 0.3191], ["As", 0.625, 0.125, 0.3191], ["As", 0.875, 0.375, 0.3191], ["As", 0.625, 0.625, 0.3191], ["As", 0.875, 0.875, 0.3191], ["Ga", 0.0, 0.0, 0.2735], ["Ga", 0.25, 0.25, 0.2735], ["Ga", 0.0, 0.5, 0.2735], ["Ga", 0.25, 0.75, 0.2735], ["Ga", 0.5, 0.0, 0.2735], ["Ga", 0.75, 0.25, 0.2735], ["Ga", 0.5, 0.5, 0.2735], ["Ga", 0.75, 0.75, 0.2735], ["As", 0.125, 0.375, 0.2279], ["As", 0.375, 0.125, 0.2279], ["As", 0.125, 0.875, 0.2279], ["As", 0.375, 0.625, 0.2279], ["As", 0.625, 0.375, 0.2279], ["As", 0.875, 0.125, 0.2279], ["As", 0.625, 0.875, 0.2279], ["As", 0.875, 0.625, 0.2279], ["Ga", 0.0, 0.25, 0.1823], ["Ga", 0.25, 0.0, 0.1823], ["Ga", 0.0, 0.75, 0.1823], ["Ga", 0.25, 0.5, 0.1823], ["Ga", 0.5, 0.25, 0.1823], ["Ga", 0.75, 0.0, 0.1823], ["Ga", 0.5, 0.75, 0.1823], ["Ga", 0.75, 0.5, 0.1823], ["As", 0.125, 0.125, 0.1368], ["As", 0.375, 0.375, 0.1368], ["As", 0.125, 0.625, 0.1368], ["As", 0.375, 0.875, 0.1368], ["As", 0.625, 0.125, 0.1368], ["As", 0.875, 0.375, 0.1368], ["As", 0.625, 0.625, 0.1368], ["As", 0.875, 0.875, 0.1368], ["Ga", 0.9992, 0.0015, 0.0899], ["Ga", 0.244, 0.2536, 0.0913], ["Ga", 0.001, 0.5025, 0.091], ["Ga", 0.2481, 0.7494, 0.0891], ["Ga", 0.5002, 0.0004, 0.0918], ["Ga", 0.7472, 0.2473, 0.0909], ["Ga", 0.5032, 0.5015, 0.0889], ["Ga", 0.7396, 0.7583, 0.0904], ["As", 0.1167, 0.3741, 0.0445], ["As", 0.3706, 0.1241, 0.0487], ["As", 0.1215, 0.8761, 0.0405], ["As", 0.3795, 0.6338, 0.0414], ["As", 0.6204, 0.3631, 0.0424], ["As", 0.8823, 0.1373, 0.0451], ["As", 0.6218, 0.8891, 0.0415], ["As", 0.876, 0.6378, 0.0465], ["Ga", 0.9754, 0.2784, 0.9877], ["Ga", 0.2554, 0.0039, 0.9991], ["Ga", 0.9832, 0.7706, 0.9925], ["Ga", 0.2667, 0.4819, 0.0051], ["Ga", 0.47, 0.2532, 0.9974], ["Ga", 0.8022, 0.0296, 0.9846], ["Ga", 0.4541, 0.8014, 0.9947], ["Ga", 0.7686, 0.4838, 0.0078], ["O", 0.738, 0.7238, 0.9029], ["O", 0.4548, 0.0825, 0.7878], ["Lu", 0.0283, 0.3414, 0.8482], ["O", 0.9006, 0.15, 0.689], ["Lu", 0.6653, 0.5907, 0.668], ["Lu", 0.9498, 0.7983, 0.6991], ["O", 0.9976, 0.1058, 0.5065], ["O", 0.6683, 0.9159, 0.7594], ["O", 0.2029, 0.7427, 0.6351], ["O", 0.3964, 0.8741, 0.4778], ["Lu", 0.0559, 0.0682, 0.7273], ["Lu", 0.7064, 0.7565, 0.9681], ["Lu", 0.7042, 0.5007, 0.5094], ["O", 0.9919, 0.3798, 0.7059], ["O", 0.9007, 0.1471, 0.9524], ["Lu", 0.245, 0.8543, 0.8846], ["O", 0.3684, 0.7479, 0.7492], ["Lu", 0.7498, 0.5168, 0.9044], ["Lu", 0.6787, 0.8694, 0.63], ["Lu", 0.1902, 0.8214, 0.7638], ["O", 0.543, 0.8026, 0.9434], ["Lu", 0.5638, 0.7318, 0.8704], ["O", 0.2957, 0.2648, 0.771], ["Lu", 0.3075, 0.5418, 0.8969], ["Lu", 0.7548, 0.0303, 0.7156], ["Lu", 0.4828, 0.2357, 0.7518], ["O", 0.3514, 0.9046, 0.9659], ["Lu", 0.5579, 0.776, 0.7419], ["O", 0.3757, 0.3725, 0.8852], ["O", 0.2093, 0.8885, 0.5362], ["O", 0.3578, 0.5723, 0.6737], ["O", 0.7841, 0.4543, 0.6509], ["Lu", 0.3714, 0.5659, 0.7409], ["Lu", 0.9346, 0.5481, 0.7348], ["O", 0.9953, 0.689, 0.568], ["O", 0.2545, 0.5678, 0.5424], ["O", 0.7937, 0.4459, 0.7612], ["O", 0.6063, 0.161, 0.8626], ["Lu", 0.6641, 0.084, 0.5547], ["O", 0.9172, 0.4639, 0.8815], ["O", 0.1138, 0.8966, 0.7037], ["O", 0.2144, 0.549, 0.9545], ["O", 0.0328, 0.4159, 0.5103], ["Lu", 0.2847, 0.1148, 0.8175], ["O", 0.5485, 0.9506, 0.5892], ["O", 0.8307, 0.387, 0.4721], ["Lu", 0.3933, 0.7518, 0.647], ["Lu", 0.7574, 0.1818, 0.9031], ["Lu", 0.0676, 0.2919, 0.6493], ["O", 0.6866, 0.0378, 0.9429], ["O", 0.8901, 0.4172, 0.9748], ["O", 0.8129, 0.4406, 0.5617], ["O", 0.914, 0.9537, 0.7553], ["Lu", 0.4394, 0.5509, 0.5583], ["Lu", 0.1977, 0.9647, 0.6449], ["O", 0.8648, 0.8773, 0.9684], ["Lu", 0.0538, 0.1171, 0.9133], ["O", 0.3488, 0.3754, 0.5835], ["Lu", 0.6206, 0.0305, 0.814], ["O", 0.4558, 0.1723, 0.9456], ["O", 0.527, 0.5823, 0.498], ["O", 0.6364, 0.0306, 0.6652], ["Lu", 0.3977, 0.9178, 0.5488], ["O", 0.0818, 0.4666, 0.6131], ["O", 0.5759, 0.3961, 0.5432], ["O", 0.5222, 0.3854, 0.792], ["O", 0.1869, 0.547, 0.7376], ["O", 0.9838, 0.6283, 0.6725], ["Lu", 0.9054, 0.2717, 0.5342], ["O", 0.3127, 0.0577, 0.59], ["O", 0.0044, 0.2052, 0.7759], ["O", 0.5014, 0.0712, 0.5113], ["O", 0.2443, 0.2235, 0.5162], ["O", 0.0513, 0.9839, 0.601], ["O", 0.9059, 0.7099, 0.8396], ["O", 0.8181, 0.9444, 0.8394], ["O", 0.1565, 0.0026, 0.7862], ["O", 0.7883, 0.9522, 0.5785], ["Lu", 0.9727, 0.0393, 0.8204], ["O", 0.7951, 0.6954, 0.7274], ["O", 0.1829, 0.765, 0.8291], ["Lu", 0.1446, 0.0747, 0.55], ["O", 0.5463, 0.4958, 0.6249], ["O", 0.4021, 0.7374, 0.579], ["O", 0.8763, 0.8774, 0.4855], ["O", 0.5586, 0.9117, 0.8602], ["O", 0.1418, 0.5065, 0.8716], ["O", 0.5726, 0.7607, 0.6722], ["O", 0.7643, 0.6982, 0.6113], ["Lu", 0.6804, 0.3544, 0.6021], ["Lu", 0.8969, 0.8254, 0.8918], ["Lu", 0.0594, 0.6229, 0.824], ["O", 0.8, 0.1991, 0.5887], ["Lu", 0.3965, 0.388, 0.649], ["O", 0.1471, 0.1318, 0.6734], ["O", 0.3742, 0.7102, 0.8838], ["O", 0.8428, 0.9169, 0.665], ["Lu", 0.1494, 0.3607, 0.7463], ["O", 0.9191, 0.1827, 0.8632], ["O", 0.0202, 0.7168, 0.7608], ["Lu", 0.8532, 0.7911, 0.5512], ["O", 0.7389, 0.1877, 0.5033], ["O", 0.9964, 0.6989, 0.9388], ["O", 0.168, 0.2073, 0.8649], ["O", 0.6975, 0.1726, 0.7573], ["Lu", 0.8951, 0.0601, 0.6222], ["O", 0.0308, 0.4534, 0.792], ["O", 0.0506, 0.9491, 0.8804], ["Lu", 0.1704, 0.4001, 0.5547], ["Lu", 0.1778, 0.7247, 0.5669], ["Lu", 0.1627, 0.566, 0.6659], ["Lu", 0.6476, 0.5256, 0.7885], ["Lu", 0.2859, 0.2488, 0.9266], ["O", 0.6093, 0.5292, 0.8591], ["O", 0.193, 0.0953, 0.9568], ["O", 0.4635, 0.2419, 0.6829], ["Lu", 0.4368, 0.2565, 0.5391], ["O", 0.6359, 0.714, 0.8028], ["O", 0.0566, 0.2394, 0.5815], ["O", 0.5509, 0.2024, 0.5918], ["O", 0.3338, 0.0109, 0.8749], ["O", 0.7542, 0.6835, 0.5082], ["Lu", 0.4714, 0.0807, 0.6398], ["O", 0.386, 0.3696, 0.4797], ["O", 0.2201, 0.3751, 0.6771], ["Lu", 0.5438, 0.3428, 0.8622], ["O", 0.3531, 0.3604, 0.98], ["O", 0.6825, 0.3458, 0.9099], ["O", 0.6926, 0.5735, 0.9672], ["O", 0.3733, 0.9295, 0.6651], ["Lu", 0.0365, 0.5055, 0.9338], ["Lu", 0.5042, 0.0013, 0.9173], ["Lu", 0.9062, 0.5569, 0.6097], ["O", 0.0816, 0.3089, 0.9387], ["Lu", 0.8537, 0.2793, 0.7412], ["Lu", 0.813, 0.8025, 0.7891], ["O", 0.56, 0.5795, 0.7307]]}, "structure_after_r2scan": {"lattice_angstrom": [[11.336, 0.0, 0.0], [0.0, 11.336, 0.0], [0.0, 0.0, 31.087]], "sites_fractional": [["Ga", 0.9724, 0.0037, 0.4563], ["Ga", 0.2772, 0.2648, 0.4585], ["Ga", 0.9859, 0.4495, 0.4588], ["Ga", 0.2673, 0.7991, 0.4613], ["Ga", 0.4971, 0.997, 0.4553], ["Ga", 0.7487, 0.2521, 0.4503], ["Ga", 0.4727, 0.4935, 0.4552], ["Ga", 0.7878, 0.7617, 0.459], ["As", 0.132, 0.3651, 0.4111], ["As", 0.3782, 0.1256, 0.4102], ["As", 0.1224, 0.8898, 0.4133], ["As", 0.3586, 0.6341, 0.4143], ["As", 0.6161, 0.3803, 0.4101], ["As", 0.869, 0.1265, 0.4055], ["As", 0.637, 0.8722, 0.4149], ["As", 0.89, 0.6167, 0.4138], ["Ga", 0.0027, 0.2488, 0.3637], ["Ga", 0.2501, 0.002, 0.3648], ["Ga", 0.0053, 0.7513, 0.3669], ["Ga", 0.2487, 0.5028, 0.3657], ["Ga", 0.4996, 0.2506, 0.364], ["Ga", 0.7462, 0.9954, 0.3638], ["Ga", 0.5, 0.7489, 0.3683], ["Ga", 0.7528, 0.502, 0.3662], ["As", 0.125, 0.125, 0.3191], ["As", 0.375, 0.375, 0.3191], ["As", 0.125, 0.625, 0.3191], ["As", 0.375, 0.875, 0.3191], ["As", 0.625, 0.125, 0.3191], ["As", 0.875, 0.375, 0.3191], ["As", 0.625, 0.625, 0.3191], ["As", 0.875, 0.875, 0.3191], ["Ga", 0.0, 0.0, 0.2735], ["Ga", 0.25, 0.25, 0.2735], ["Ga", 0.0, 0.5, 0.2735], ["Ga", 0.25, 0.75, 0.2735], ["Ga", 0.5, 0.0, 0.2735], ["Ga", 0.75, 0.25, 0.2735], ["Ga", 0.5, 0.5, 0.2735], ["Ga", 0.75, 0.75, 0.2735], ["As", 0.125, 0.375, 0.2279], ["As", 0.375, 0.125, 0.2279], ["As", 0.125, 0.875, 0.2279], ["As", 0.375, 0.625, 0.2279], ["As", 0.625, 0.375, 0.2279], ["As", 0.875, 0.125, 0.2279], ["As", 0.625, 0.875, 0.2279], ["As", 0.875, 0.625, 0.2279], ["Ga", 0.0, 0.25, 0.1823], ["Ga", 0.25, 0.0, 0.1823], ["Ga", 0.0, 0.75, 0.1823], ["Ga", 0.25, 0.5, 0.1823], ["Ga", 0.5, 0.25, 0.1823], ["Ga", 0.75, 0.0, 0.1823], ["Ga", 0.5, 0.75, 0.1823], ["Ga", 0.75, 0.5, 0.1823], ["As", 0.125, 0.125, 0.1368], ["As", 0.375, 0.375, 0.1368], ["As", 0.125, 0.625, 0.1368], ["As", 0.375, 0.875, 0.1368], ["As", 0.625, 0.125, 0.1368], ["As", 0.875, 0.375, 0.1368], ["As", 0.625, 0.625, 0.1368], ["As", 0.875, 0.875, 0.1368], ["Ga", 0.9988, 0.0014, 0.0896], ["Ga", 0.2448, 0.2526, 0.0915], ["Ga", 0.0031, 0.4999, 0.0907], ["Ga", 0.2484, 0.7487, 0.0895], ["Ga", 0.5014, 0.0001, 0.0917], ["Ga", 0.7486, 0.2457, 0.0907], ["Ga", 0.5052, 0.4995, 0.0895], ["Ga", 0.7415, 0.7573, 0.0903], ["As", 0.1167, 0.3687, 0.0436], ["As", 0.3731, 0.1259, 0.049], ["As", 0.1216, 0.875, 0.0409], ["As", 0.3822, 0.631, 0.0434], ["As", 0.6214, 0.3611, 0.0423], ["As", 0.8817, 0.1351, 0.044], ["As", 0.6263, 0.8901, 0.0418], ["As", 0.8783, 0.6352, 0.0463], ["Ga", 0.9767, 0.2719, 0.9849], ["Ga", 0.2585, 0.0026, 0.0009], ["Ga", 0.9834, 0.7696, 0.9926], ["Ga", 0.2705, 0.4783, 0.0073], ["Ga", 0.4717, 0.2518, 0.9961], ["Ga", 0.7994, 0.0251, 0.9836], ["Ga", 0.4594, 0.7964, 0.9981], ["Ga", 0.7722, 0.479, 0.0078], ["O", 0.7389, 0.7163, 0.9034], ["O", 0.4614, 0.0638, 0.7876], ["Lu", 0.0427, 0.3344, 0.8548], ["O", 0.9003, 0.1394, 0.6866], ["Lu", 0.6753, 0.5692, 0.669], ["Lu", 0.9464, 0.7729, 0.6968], ["O", 0.0083, 0.0976, 0.5022], ["O", 0.6736, 0.9039, 0.7582], ["O", 0.2096, 0.712, 0.6331], ["O", 0.4077, 0.8722, 0.475], ["Lu", 0.0552, 0.0396, 0.7223], ["Lu", 0.7088, 0.7469, 0.9686], ["Lu", 0.7208, 0.5027, 0.5114], ["O", 0.0011, 0.3632, 0.7067], ["O", 0.9045, 0.1391, 0.951], ["Lu", 0.2433, 0.8368, 0.8838], ["O", 0.3709, 0.7251, 0.7482], ["Lu", 0.7581, 0.5094, 0.9038], ["Lu", 0.6933, 0.8454, 0.6272], ["Lu", 0.1921, 0.7962, 0.7627], ["O", 0.5433, 0.7926, 0.9456], ["Lu", 0.5686, 0.7238, 0.8695], ["O", 0.3041, 0.2433, 0.7713], ["Lu", 0.3206, 0.532, 0.9029], ["Lu", 0.7566, 0.0169, 0.7126], ["Lu", 0.495, 0.2171, 0.7512], ["O", 0.3591, 0.9026, 0.9702], ["Lu", 0.5583, 0.7654, 0.7394], ["O", 0.3849, 0.3645, 0.8848], ["O", 0.2187, 0.8192, 0.5183], ["O", 0.3648, 0.5426, 0.6743], ["O", 0.791, 0.4277, 0.6521], ["Lu", 0.3822, 0.5401, 0.7428], ["Lu", 0.947, 0.5291, 0.7371], ["O", 0.0064, 0.6617, 0.5669], ["O", 0.2683, 0.5323, 0.5427], ["O", 0.803, 0.4301, 0.763], ["O", 0.6279, 0.1678, 0.852], ["Lu", 0.6763, 0.0656, 0.5535], ["O", 0.931, 0.4723, 0.881], ["O", 0.1153, 0.8652, 0.7014], ["O", 0.2174, 0.5541, 0.9585], ["O", 0.0429, 0.395, 0.5104], ["Lu", 0.2907, 0.0932, 0.8159], ["O", 0.5593, 0.928, 0.5861], ["O", 0.8367, 0.3827, 0.4729], ["Lu", 0.4011, 0.7228, 0.6465], ["Lu", 0.763, 0.1732, 0.8992], ["Lu", 0.0651, 0.2708, 0.6496], ["O", 0.6864, 0.0356, 0.9408], ["O", 0.8943, 0.4148, 0.974], ["O", 0.8224, 0.4255, 0.5627], ["O", 0.9166, 0.9361, 0.7527], ["Lu", 0.4525, 0.5246, 0.5591], ["Lu", 0.1932, 0.9167, 0.6382], ["O", 0.8643, 0.8731, 0.9679], ["Lu", 0.0597, 0.1033, 0.9127], ["O", 0.3597, 0.3446, 0.5838], ["Lu", 0.6282, 0.0138, 0.8144], ["O", 0.4569, 0.1633, 0.9455], ["O", 0.5413, 0.5744, 0.5], ["O", 0.6305, 0.9937, 0.6661], ["Lu", 0.4136, 0.8867, 0.5457], ["O", 0.0891, 0.4386, 0.6132], ["O", 0.59, 0.3826, 0.5426], ["O", 0.5189, 0.3853, 0.7873], ["O", 0.1962, 0.5212, 0.7374], ["O", 0.9947, 0.6039, 0.6737], ["Lu", 0.91, 0.2572, 0.5322], ["O", 0.305, 0.0026, 0.5832], ["O", 0.0121, 0.1809, 0.7706], ["O", 0.514, 0.0614, 0.5105], ["O", 0.2567, 0.209, 0.5152], ["O", 0.051, 0.9315, 0.5851], ["O", 0.9062, 0.705, 0.8405], ["O", 0.8221, 0.9396, 0.8379], ["O", 0.1611, 0.9826, 0.7834], ["O", 0.8015, 0.9344, 0.577], ["Lu", 0.9805, 0.0293, 0.8179], ["O", 0.8018, 0.6739, 0.7292], ["O", 0.1852, 0.747, 0.8289], ["Lu", 0.1497, 0.0662, 0.5465], ["O", 0.5532, 0.4728, 0.625], ["O", 0.4102, 0.7111, 0.5783], ["O", 0.8952, 0.8749, 0.4804], ["O", 0.5672, 0.9063, 0.8638], ["O", 0.1561, 0.5009, 0.876], ["O", 0.5782, 0.7412, 0.6701], ["O", 0.7807, 0.6737, 0.6233], ["Lu", 0.6904, 0.3344, 0.602], ["Lu", 0.8951, 0.8225, 0.8914], ["Lu", 0.0574, 0.6075, 0.8285], ["O", 0.8119, 0.1788, 0.5882], ["Lu", 0.4032, 0.3599, 0.6491], ["O", 0.1123, 0.0826, 0.658], ["O", 0.3804, 0.6989, 0.8841], ["O", 0.8559, 0.9065, 0.6626], ["Lu", 0.1554, 0.3368, 0.7489], ["O", 0.9309, 0.1751, 0.8617], ["O", 0.024, 0.6955, 0.7624], ["Lu", 0.9104, 0.8083, 0.546], ["O", 0.7467, 0.1779, 0.5026], ["O", 0.0009, 0.6987, 0.9387], ["O", 0.1803, 0.1929, 0.8651], ["O", 0.6953, 0.1635, 0.7517], ["Lu", 0.9207, 0.0428, 0.6191], ["O", 0.0435, 0.4344, 0.7957], ["O", 0.0553, 0.9372, 0.8794], ["Lu", 0.1807, 0.3707, 0.555], ["Lu", 0.1901, 0.6847, 0.5643], ["Lu", 0.1703, 0.5367, 0.6667], ["Lu", 0.6566, 0.5189, 0.7866], ["Lu", 0.2905, 0.2418, 0.9254], ["O", 0.6179, 0.5216, 0.8572], ["O", 0.1962, 0.0911, 0.9577], ["O", 0.4678, 0.2115, 0.6825], ["Lu", 0.4561, 0.2426, 0.5354], ["O", 0.6367, 0.7076, 0.802], ["O", 0.0623, 0.2081, 0.5803], ["O", 0.5591, 0.1801, 0.5913], ["O", 0.3365, 0.9901, 0.875], ["O", 0.7795, 0.6872, 0.5125], ["Lu", 0.4766, 0.051, 0.6379], ["O", 0.3975, 0.3635, 0.48], ["O", 0.2243, 0.3367, 0.6774], ["Lu", 0.5508, 0.3397, 0.8589], ["O", 0.3567, 0.3619, 0.9778], ["O", 0.6906, 0.338, 0.9078], ["O", 0.6947, 0.5637, 0.9663], ["O", 0.3689, 0.9032, 0.6614], ["Lu", 0.0434, 0.5069, 0.9367], ["Lu", 0.4991, 0.9838, 0.9216], ["Lu", 0.9141, 0.5403, 0.61], ["O", 0.0834, 0.3046, 0.9353], ["Lu", 0.8583, 0.2633, 0.7394], ["Lu", 0.8169, 0.7901, 0.788], ["O", 0.5671, 0.5712, 0.7299]]}, "definitions": "The barrier for holes is the channel's valence edge less the insulator's, and that for electrons is the insulator's conduction edge less the channel's. By our own rule, the glass's valence edge passes over one filled level for every 20 anions, which in oxides usually puts it 0.2 to 0.7 eV under the highest, and with nitrogen can put it further. Its conduction edge passes over up to as many empty levels that are spread over fewer than ten atoms.", "run_times": ["r²SCAN and HSE06 on the channel's crystal in our DFT code (8 atoms): 46 s on 16 vCPUs (Intel Xeon).", "melt, quench and vibrations of the glass with PET-MAD, 6 runs (100 atoms): 776 to 1,995 s each on 4 vCPUs (AMD EPYC, Intel Xeon).", "r²SCAN relaxation of the glass in our DFT code, 6 runs (100 atoms): 135 to 831 s each on 16 vCPUs (AMD EPYC).", "levels of the glass in our DFT code, once with HSE06 and twice with dielectric-dependent PBE0, 6 runs (100 atoms): 531 to 915 s each on 16 vCPUs (AMD EPYC, Intel Xeon).", "melt and quench of the insulator on the channel with PET-MAD, 10 runs (225 atoms): 947 to 2,657 s each on 16 vCPUs (AMD EPYC).", "r²SCAN relaxation of the stack in our DFT code, 10 runs (225 atoms): 284 to 628 s each on 16 vCPUs (AMD EPYC, Intel Xeon)."]}